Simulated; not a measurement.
{"step": "ZrCp2Cl2* + SiH3* → ZrCp2Cl* + SiH3Cl*", "abbreviations": {"Cp": "cyclopentadienyl, C5H5"}, "face": "ZrSi₂(021)", "about": "Part of a network of reactions for the thermal atomic layer deposition of ZrSi2 on itself. The slab was cut from the crystal at rev-vdW-DF2's lattice (a = 3.698, b = 14.789, c = 3.674 Å), and is 8.9 Å thick, with its lowest 56% of atoms held and Si outermost. In rev-vdW-DF2 it had the lowest surface energy, by only 2.8%, of 36 endings of 9 low-index faces that aren't polar, each in its smallest cell, at chemical potentials midway between those of the film's equilibria with its two neighbouring solids. In rev-vdW-DF2's tests of this slab with Cl, CO and an adatom, a finer k-mesh than the energies' moved an energy of adsorption by up to 0.02 eV (1.3%), a wider cell (where the site was the same) by 0.03 eV (2.3%), and more held layers by 0.10 eV (7.1%), where the percentages are of those energies' mean size. By rev-vdW-DF2's static energies this ending would take up more Si even at the film's Si-poor limit, so a lone fragment here binds to a face that would probably be partly covered.", "method": "Plane-wave PAW DFT in our DFT code. rev-vdW-DF2 made the structures and vibrations, from starts that learned potentials proposed, and r²SCAN+rVV10, optB88-vdW and RPBE are single points on those structures. optB88-vdW is close kin to rev-vdW-DF2, so their agreement shows little, and RPBE has no dispersion, so it binds large fragments too weakly. A star marks what is adsorbed. Each fragment is alone in its cell on a clean face, where a film that grows is crowded and rough. Energies are electronic, with no zero-point energy unless they say so. The slab is Zr30Si60, with its lowest 50 atoms held, in a cell of 1.53 nm² by 30 Å, with a dipole correction. Its k-mesh is 2×2 shifted for structures and 2×2 shifted for energies, which are extrapolated from a Gaussian smearing of 0.2 eV. Each energy had a search for lower electronic states. rev-vdW-DF2's also tested for a magnet, and the other methods have spin only where it found one. Wavenumbers are with the slab held still, so by the reduced mass the stretch of a bond to one of its atoms is too low, by up to about half where that atom is much the lighter. Reactants and products are each at their lowest found, and apart, from runs that aren't among those timed here. For a metal complex that any cycle doses, a whole silane, H2, O2, O3 and N2O, that is only among the forms in which it lands from the gas. Atoms count as bonded within 1.22 times the sum of their covalent radii plus 0.1 Å, and hollows of different stacking aren't told apart.", "search": "The learned potential PET-MAD began 36 scans and 80 guesses with the bonds half made, and refined the lowest, which it also tried at 24 other places. Another learned potential climbed from 32 copies of the lowest tops. A second search began from a low pose of ZrCp2Cl2* that DFT had relaxed. DFT tried 6 of the lowest paths, and a lower one may exist. Moves between sites and conformers are taken to be faster than the step. One calculator jumped between all these structures, which is the likely cause of any warning on its trajectory's energy.", "known_errors": ["Against 15 barriers of small molecules on Ru, Rh, Ir and NiAl, derived from measurements (three are those of functionals that match molecular beams, one of them RPBE), the mean absolute error was 0.41 eV (46% of the mean size) in rev-vdW-DF2, 0.50 (55%) in r²SCAN+rVV10, 0.35 (39%) in optB88-vdW and 0.16 (18%) in RPBE. On average rev-vdW-DF2 put the 7 from the gas 0.56 eV (77%) too low, the 5 splittings on the surface 0.29 eV (31%) too low and the 3 recombinations 0.28 eV (22%) too high. In rev-vdW-DF2, 29 differences between them of over 0.2 eV (0.87 on average) were 58% off, and 86% had the right sign. So rev-vdW-DF2 missed our pass mark (0.2 eV and 25%, with differences under 50% off and 85% right in sign). RPBE met it. Trends between faces are barely tested. No measured case had a halogen, a precursor or a large ligand, or was on Mo or a silicide.", "In all 26 whole reactions that were checked against tabulated enthalpies (of metal halides, carbonyls and RuO₄), all four methods put the way from the gaseous precursor to the film too far uphill, by a mean 1.6 to 1.9 eV a molecule (47% to 57% of the mean size). Their spread doesn't show this error, and how it's shared among the steps is unknown.", "A random 162 steps were searched again on PET-MAD alone, about three times as hard and from another seed. In rev-vdW-DF2 its top was over 0.1 eV lower (about 14% of a typical barrier) in 24, and that much higher in 11. Only 10 of the lower ones were converged saddles that lead to the products, and those were at most 0.5 eV lower.", "As a test of the program alone, VASP made r²SCAN+rVV10 single points on the same structures for 1099 steps of smaller fragments without spin. Its barriers differed from our DFT code's by a mean 0.004 eV (0.6% of their mean size), and by at most 0.03."], "outcome": "The top is a saddle that was converged on DFT's forces, with a negative curvature along its mode. DFT relaxations from its two sides gave the structures before and after it. Those could stop at 0.05 eV/Å, so either may be a shelf and no true minimum.", "top_above_the_reactants_eV": {"rev-vdW-DF2": 1.56, "r²SCAN+rVV10": 1.61, "optB88-vdW": 1.62, "RPBE": 1.4, "range": "0.22 eV, 14% of their mean size (0.06 eV without RPBE)"}, "reaction_energy_eV": {"rev-vdW-DF2": 1.2, "r²SCAN+rVV10": 1.29, "optB88-vdW": 1.21, "RPBE": 0.75, "range": "0.54 eV, 49% of their mean size (0.09 eV without RPBE)", "signs": "agree"}, "rates": {"about": "By transition-state theory, at kT/h over the highest in free energy of the top and the two sides, with no tunnelling, diffusion or count of equivalent paths. Where two fragments meet, a constant is per site, and is to be multiplied by both coverages. The adsorbate's atoms vibrate harmonically on a rigid slab, with imaginary modes and those under 50 cm⁻¹ raised to that, which understates the entropy of what is loosely bound.", "°C": [200, 300, 400], "forward": {"rev-vdW-DF2_zero_point_change_to_the_top_eV": -0.02, "rev-vdW-DF2_prefactor_over_the_top_at_300_°C_per_s": "2.6e+12", "log10_rate_constant_per_s": {"rev-vdW-DF2": [-4.0, -1.2, 0.9], "r²SCAN+rVV10": [-4.5, -1.6, 0.5], "optB88-vdW": [-4.7, -1.7, 0.4], "RPBE": [-2.3, 0.3, 2.1], "range": [2.4, 2.0, 1.7], "range_without_RPBE": [0.7, 0.5, 0.5]}}, "backward": {"rev-vdW-DF2_zero_point_change_to_the_top_eV": -0.02, "rev-vdW-DF2_prefactor_over_the_top_at_300_°C_per_s": "3.9e+11", "log10_rate_constant_per_s": {"rev-vdW-DF2": [7.9, 8.5, 9.0], "r²SCAN+rVV10": [8.5, 9.0, 9.4], "optB88-vdW": [7.5, 8.2, 8.7], "RPBE": [4.8, 6.0, 6.9], "range": [3.7, 3.0, 2.5], "range_without_RPBE": [1.0, 0.8, 0.7]}}}, "in_rev-vdW-DF2": {"apart": {"ZrCp2Cl2*": "Zr to 1 Si; Cl to 1 Zr (×2)", "SiH3*": "Si to 1 Si and 1 Zr; H to 1 Zr", "ZrCp2Cl*": "Zr to 1 Si; Cl to 1 Zr", "SiH3Cl*": "Si to 1 Zr; H to 1 Zr"}, "along_the_path": {"before": {"eV_against_the_top_on_the_structures_mesh": -0.84, "parting_Zr1–Cl23_Å": 2.42, "forming_Cl23–Si24_Å": 4.13, "bonded": "Cl to 1 Zr; Si to 1 Si and 1 Zr; H to 1 Zr"}, "top": {"eV_against_the_top_on_the_structures_mesh": 0.0, "parting_Zr1–Cl23_Å": 3.38, "forming_Cl23–Si24_Å": 2.25, "bonded": "Zr to 1 Si; Cl to 1 Zr; Si to 1 Si and 1 Zr; H to 1 Zr"}, "after": {"eV_against_the_top_on_the_structures_mesh": -0.29, "parting_Zr1–Cl23_Å": 5.14, "forming_Cl23–Si24_Å": 2.11, "bonded": "Zr to 1 Si; Cl to 1 Zr"}}, "at_the_top": {"bonds_to_the_slab_Å": {"Zr1–Si(s)": [2.86], "Cl22–Zr(s)": [2.72], "Si24–Si(s)": [2.55], "Si24–Zr(s)": [3.06], "H25–Zr(s)": [2.0]}, "own_bonds_Å": {"Zr1–C2": 2.58, "Zr1–C4": 2.56, "C2–C4": 1.42, "Zr1–C6": 2.49, "C4–C6": 1.42, "Zr1–C8": 2.47, "C6–C8": 1.43, "Zr1–C10": 2.54, "C2–C10": 1.42, "C8–C10": 1.42, "Zr1–C12": 2.54, "Zr1–C14": 2.54, "C12–C14": 1.41, "Zr1–C16": 2.52, "C14–C16": 1.42, "Zr1–C18": 2.56, "C16–C18": 1.42, "Zr1–C20": 2.55, "C12–C20": 1.43, "C18–C20": 1.41, "Zr1–Cl22": 2.56, "Cl23–Si24": 2.25, "Si24–H25": 1.61, "Si24–H26": 1.49, "Si24–H27": 1.49}, "bader_charge_e": 0.0, "bader_charges_e": {"Zr1": 1.9, "C2": -0.14, "C4": -0.12, "C6": -0.15, "C8": -0.16, "C10": -0.13, "C12": -0.16, "C14": -0.14, "C16": -0.15, "C18": -0.13, "C20": -0.14, "Cl22": -0.69, "Cl23": -0.75, "Si24": 2.23}, "work_function_eV": {"clean": 4.93, "with_it": 3.95}, "d_band_centre_of_the_bonded_atoms_when_clean_eV": 1.3, "largest_move_of_a_slab_atom_Å": 0.33, "wavenumbers_cm-1": "73i 35 40 48 55 75 82 90 101 128 138 158 166 169 178 193 223 248 259 264 272 299 308 334 351 455 590 591 594 596 723 759 780 794 796 803 806 814 824 827 832 834 835 892 893 906 909 991 1002 1009 1014 1035 1055 1057 1062 1128 1130 1136 1234 1250 1358 1360 1365 1370 1419 1426 1428 1434 1588 2086 2133 3064 3116 3127 3135 3136 3143 3148 3150 3156 3173", "structure_Å": "Zr1 0.00 0.00 2.77; C2 -2.49 0.63 2.50; H3 -3.01 0.72 1.54; C4 -2.45 -0.54 3.29; H5 -2.85 -1.51 3.01; C6 -1.78 -0.22 4.50; H7 -1.61 -0.90 5.33; C8 -1.41 1.16 4.44; H9 -0.88 1.72 5.21; C10 -1.86 1.68 3.20; H11 -1.73 2.70 2.86; C12 2.52 -0.05 3.15; H13 3.16 0.44 2.42; C14 2.09 -1.40 3.13; H15 2.34 -2.14 2.37; C16 1.25 -1.62 4.25; H17 0.76 -2.56 4.50; C18 1.20 -0.42 5.00; H19 0.66 -0.26 5.93; C20 1.96 0.56 4.31; H21 2.12 1.58 4.63; Cl22 -0.45 -2.21 1.57; Cl23 1.08 3.19 3.01; Si24 0.43 4.78 1.54; H25 -0.22 3.51 0.80; H26 -0.73 5.29 2.34; H27 1.73 5.49 1.70; Si(s) 0.20 1.07 0.12; Zr(s) 0.29 -1.62 -0.99; Zr(s) -0.09 3.53 -1.20; Si(s) -0.12 6.27 -0.44"}}, "notes": ["SiH3Cl* is taken as it lands from the gas, with no full bond from its Si to the slab. A form with one may be much lower, and may be the one in which it lands on another face.", "Whatever has over nine atoms other than H is in a wider cell than the rest. Each energy is taken against its own cell's clean slab."], "run_times": ["a search for a fragment's poses with the learned potential PET-MAD (113 atoms): 1,289 s on 16 vCPUs (Intel Xeon).", "a search for a step's saddles with the learned potential PET-MAD, 2 runs (117 atoms): 2,317 to 6,225 s each on 16 vCPUs (Intel Xeon).", "rev-vdW-DF2 search for a saddle and its ends in our DFT code, with the learned potential PET-MAD choosing the steps, 4 runs (117 atoms): 553 to 7,403 s each on 16 vCPUs (AMD EPYC, Intel Xeon).", "rev-vdW-DF2 relaxation of a slab in our DFT code (90 atoms): 52 s on 16 vCPUs (AMD EPYC).", "rev-vdW-DF2 single point on a slab in our DFT code, with a search for lower electronic states, 3 runs (90 to 117 atoms): 37 to 309 s each on 16 vCPUs (AMD EPYC, Intel Xeon).", "r²SCAN+rVV10 single point on a slab in our DFT code, with a search for lower electronic states, 2 runs (90 to 117 atoms): 193 to 416 s each on 16 vCPUs (Intel Xeon).", "optB88-vdW single point on a slab in our DFT code, with a search for lower electronic states, 2 runs (90 to 117 atoms): 37 to 69 s each on 16 vCPUs (AMD EPYC, Intel Xeon).", "RPBE single point on a slab in our DFT code, with a search for lower electronic states, 2 runs (90 to 117 atoms): 47 to 56 s each on 16 vCPUs (Intel Xeon).", "searches for saddles and their ends with a learned potential, and not DFT (117 atoms): 31 s on one shared H100.", "rev-vdW-DF2 relaxation of a held top in our DFT code, with the learned potential PET-MAD choosing the steps (117 atoms): 150 s on 16 vCPUs (AMD EPYC).", "rev-vdW-DF2 force constants of an adsorbate by finite differences in our DFT code, 5 runs (117 atoms): 399 to 837 s each on 16 vCPUs (AMD EPYC, Intel Xeon)."]}